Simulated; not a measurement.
{"title": "A matched pair for the selective deposition of Ru: Ru(dmbd)(CO)₃, with BuSH as the inhibitor, on Cu(111) and on SiOCH", "precursor": "Ru(dmbd)(CO)₃ [tricarbonyl(2,3-dimethylbutadiene)ruthenium]", "inhibitor": "BuSH [butanethiol]", "co-reactant": "H₂ [hydrogen]", "series": ["Selective deposition: each precursor, after BuSH [butanethiol], on two surfaces. The first is bare Cu(111), and the second is methylated amorphous SiO₂ (a model of SiOCH), with 2.8 Si–CH₃ and 1.4 OH per nm²", "Selective deposition: Ru(dmbd)(CO)₃ [tricarbonyl(2,3-dimethylbutadiene)ruthenium], after each inhibitor, on two surfaces. The first is bare Cu(111), and the second is methylated amorphous SiO₂ (a model of SiOCH), with 2.8 Si–CH₃ and 1.4 OH per nm²"], "method": "Plane-wave PAW DFT, on periodic slabs. Learned potentials quenched any glass and proposed the poses and paths, and r²SCAN+rVV10 refined the lowest, so it gives the structures, bond lengths and charges. The other functionals' energies are single points on those structures, with hybrids only where the slab has a gap. A lower pose or path may exist, and only a few sorts of first reaction were searched. On a layer those were up to three sorts at what is left of the surface, and one attack on the inhibitor.", "known_errors": "Such calculations failed our test of whether they predict a measured selectivity. A kinetic rule, which we fixed beforehand, turned their energies into a call of growth on one surface, on the other, or with no selectivity. It was right for 22 of 50 published cases (44%), where always saying “no selectivity” is right for 25. Of the 25 selective cases it got 6 and had 3 backwards, and it called 9 of the other 25 selective. Where all the functionals agreed it was right for 19 of 38. On 24 further cases it got 11, as does that same guess. This tests the slabs, the energies and that rule together, and says nothing of any one energy's accuracy. The simpler comparisons of rates that are given here weren't tested themselves, and neither they nor the methods' agreement should be read as a forecast of whether or where a film grows. Each surface is one small, ideal patch, which is taken to stay as it is. A rate is that of the most reactive site that was found, however scarce, so a face with few such sites can seem as reactive as one with many. Steps, grain boundaries, dirt, later reactions, the precursor's decomposition in the gas and the growth of nuclei are left out, so a ratio of first steps' rates isn't a film's selectivity. This method's transition states missed our check against measurements: r²SCAN+rVV10 put 18 of 19, mostly of small molecules on silicon and metals, lower against the gas than experiments do, and was off by 0.38 eV on average (76% of their mean size, or 3.7 decades in a rate at 250 °C), and rev-vdW-DF2 by 0.30 eV (59%). A second check judged r²SCAN+rVV10's mean errors by pass marks that we fixed beforehand. Its measurements are mostly of small molecules, and its desorptions mostly of weakly bound ones, near 200 K. The 55 free-energy barriers to desorption from metals were 22% off, mostly too high, which passes, but is no better than guessing one value for all (rev-vdW-DF2 was 30% off, mostly too low, and misses). Without Au and Ag r²SCAN+rVV10's error is 32%, which would miss. The 31 on bare oxides and graphite were 18% off, which passes (rev-vdW-DF2 was 29% off, and misses). The 20 prefactors of desorption were 1.5 decades off, mostly too high, which only just passes, but is no better than guessing one value for all. The 16 free-energy barriers to a first reaction on metals were 26% off, mostly too low, which misses (rev-vdW-DF2 was 26% off, mostly too low, and misses). The 14 free-energy barriers to a layer's decomposition on metals were 51% off, mostly too high, which misses, and is no better than guessing one value for all (rev-vdW-DF2 was 50% off, and misses). The worst was four times too high, in a perfect layer that left its fragments no free site, and 3 more layers gave no value. The 10 chances that a precursor reacts at a collision were 4.2 decades off, too high in 8, which misses, and is no better than guessing one value for all (rev-vdW-DF2 was 4.0 decades off, too high in 8, and misses). About half of those references are our estimates from the dose that saturates a face, whereas the calculation is for its best site. The 12 chances that H₂ or CH₄ reacts at a collision with a metal were 1.6 decades off, too high in 12, which passes (rev-vdW-DF2 was 1.0 decades off, too high in 10, and passes). The 43 full layers' densities were 27% off, which misses. On metals the outcome was right for 42 of 43 molecules that react on heating, and 18 of 27 that leave whole, which misses. Another 5 of its slowest cases hadn't ended. No rate was checked for a precursor of Mo, Ru or Hf, on a native oxide, or for any precursor on a layer. The SiOCH slab may not be in its lowest form. ", "definitions": "Energies are electronic ones, in eV, with no zero-point term. A binding energy, a top and a reaction energy count from the surface and the molecule apart, and are negative where they lie lower. A reaction's top is its highest saddle, or what stands in for one, and its products may lie higher still. Its barrier is that top above the whole molecule's bound state, as it's given. No barrier was searched between that state and the gas or a path's start, so the desorption barrier is taken as the binding's size. A reaction's values are those of the site where its path was followed, and its product may lie lower at another. A table of the fastest reaction's rates takes each method's own fastest at each temperature. But on a layer each reaction's way in from the gas was followed too, and gives the top where it's the harder step. A layer's loss counts from the intact layer, with any co-reactant apart. It's that of one of the better-held molecules, so a weaker one may go sooner, and the last ones later. A method that has no value for it is given r²SCAN+rVV10's in the fates. Those and the uptakes are a freshly dosed layer's, before any co-reactant. A star marks what is bound to the surface, and ·H a molecule or ligand that has taken up a hydrogen.", "rates": {"about": "Rates are by transition-state theory, from each named method's energies on r²SCAN+rVV10's structures, with a value for each temperature. The spread is the range of the methods' logarithms. rev-vdW-DF2 and optB88-vdW are close kin, so their agreement shows little. Gases are ideal, with their translation, rigid rotation, symmetry number and spin. Calculated vibrations are r²SCAN+rVV10's harmonic ones, of the whole molecule and of the surface's light atoms that it engages. A small imaginary one counts as real, and any under 50 cm⁻¹ is raised to that. Estimated vibrations come from a rule of ours, which turns a gas's rigid motions into soft vibrations and is fitted to calculated ones, so their prefactors are only typical ones. On 919 calculated states, most of them outside that fit, it misses the free energy's thermal part by 12% on average (about 13-fold in a rate at 280 °C), and by far more with bulky ligands, so it's shifted to match a like calculated state where there is one. For a bulky precursor that is bonded or reacting on an insulator's layer, that shift instead comes from fits of ours to how tightly its structure is held, made on about 4,000 calculated states. With each face left out in turn, they miss those states' thermal part by 5% on average (about threefold in a rate at 250 °C). They're less sure in the most crowded states, and at a top that is no saddle. On a conductor's layer the same fits are used, and are less sure, since they were made on insulators. They're corrected there by half of their mean miss on the clean face, for that precursor or else for others. Every site is taken to cover 0.2 nm², to match the calculated one, to ignore its neighbours and to trap each molecule that strikes it while it's empty. Desorption follows from that by detailed balance. “At once” marks a constant over kT/h, about 10¹³ s⁻¹, where this theory fails and no spread is given. A reaction's rate is how fast an unreacted site is converted for good, if that were its only reaction. A product can fall back until its by-product leaves, or until a further step uses it up, which is assumed to take a second. Only the time that a site spends unreacted is counted, so a rate can exceed that step's. A layer's group that leaves as a molecule counts as lost only once it's in the gas. An H atom that splits off an arriving molecule on a metal is assumed not to return. The rate includes the wait for a molecule, so it can't exceed the collisions, and methods that all reach that limit may still differ on the barrier. Tunnelling, other conformers and a weakly bound molecule's free gliding are left out, so the spread isn't the whole error. These are single steps on an ideal face, and not rates of growth.", "celsius": [150, 250, 350], "pressures_Pa": {"precursor": 10, "inhibitor": 100, "co-reactant": 100}}, "surfaces": {"Cu(111)": {"is": "bare Cu(111)", "work_function_eV": {"r²SCAN+rVV10": 4.93}}, "SiOCH": {"is": "methylated amorphous SiO₂ (a model of SiOCH), with 2.8 Si–CH₃ and 1.4 OH per nm²", "note": "This is one patch of 1.5 nm² of one glass, whose sites differ from each other and from other patches'. It has strained small rings, and hollows about 5 Å deep. Its methyls are all on top, where a real low-k film also has them inside, and often pores.", "slab's_band_edges_from_the_vacuum_eV": {"r²SCAN+rVV10": {"highest_filled": -7.73, "lowest_empty": -1.43}, "HSE06-D3(BJ)": {"highest_filled": -8.57, "lowest_empty": -1.24}}}}, "precursor_on_the_clean_surfaces": {"SiOCH": {"cell": "1.45 nm², 109 atoms before the gas, 1×1 k-points and 540 eV", "whole_molecule": {"held_by": "1 hydrogen bond between its O and the face's H", "shortest_distances_Å": {"its O to the face's H": 2.14}, "bader_charge_of_the_bound_molecule_e": 0.0, "binding_energy_eV": {"r²SCAN+rVV10": -0.69, "rev-vdW-DF2": -0.59, "optB88-vdW": -0.89, "HSE06-D3(BJ)": -0.77, "ωB97M-V": -0.72, "spread": "0.30 eV (43%)"}, "vibrations": "calculated", "desorption": {"log10_rate_constant_per_second": {"r²SCAN+rVV10": [11.8, "at once", "at once"], "rev-vdW-DF2": [12.9, "at once", "at once"], "optB88-vdW": [9.3, 11.1, 12.3], "HSE06-D3(BJ)": [10.8, 12.3, "at once"], "ωB97M-V": [11.3, 12.7, "at once"], "spread": [3.6, null, null]}}}, "fastest_reaction_by_r²SCAN+rVV10_at_250_C": {"equation": "O–H* + Ru(dmbd)(CO)₃ → O–Ru(CO)₃(dmbd·H)*", "doubts": ["Some of these results are doubtful; see the notes after them."], "sort": "addition of the face's O–H to its dmbd ligand and its Ru", "lengths_at_its_top_Å": {"O–H, parting": 1.56, "H–C, forming": 1.22, "Ru–O, forming": 2.97}, "bader_charge_of_the_gas's_atoms_at_its_end_e": 0.7, "reaction_energy_eV": {"r²SCAN+rVV10": -0.7, "rev-vdW-DF2": -0.55, "optB88-vdW": -0.91, "HSE06-D3(BJ)": -0.66, "ωB97M-V": -0.73, "spread": "0.36 eV (51%)"}, "vibrations": "calculated", "log10_prefactor_per_second_at_250_C": 12.1, "notes_on_the_results": {"doubts": ["By r²SCAN+rVV10 at 250 °C its product mostly falls back, so its rate rests on the assumed further step, and would be higher if that is quicker.", "A path with a saddle 0.34 eV lower was passed over, for its poorer product or its other stages."]}}, "other_reactions": [{"equation": "Ru(dmbd)(CO)₃ → Ru(dmbd)(CO)₂* + CO", "r²SCAN+rVV10": {"reaction_energy_with_the_by_product_in_the_gas_eV": 1.06}}]}, "Cu(111)": "It isn't given here."}, "inhibitor_on_the_clean_surfaces": {"Cu(111)": {"cell": "0.88 nm², 64 atoms before the gas, 4×4 k-points and 510 eV", "whole_molecule": {"held_by": "1 bond between its S and the face's Cu", "shortest_distances_Å": {"its S to the face's Cu": 2.34}, "bader_charge_of_the_bound_molecule_e": 0.05, "binding_energy_eV": {"r²SCAN+rVV10": -1.14, "rev-vdW-DF2": -0.9, "optB88-vdW": -1.0, "spread": "0.24 eV (21%)"}, "vibrations": "calculated", "desorption": {"log10_prefactor_per_second_at_250_C": 17.3, "log10_rate_constant_per_second": {"r²SCAN+rVV10": [4.6, 7.0, 8.7], "rev-vdW-DF2": [7.4, 9.3, 10.6], "optB88-vdW": [6.3, 8.4, 9.9], "spread": [2.8, 2.3, 1.9]}}}, "fastest_reaction_by_r²SCAN+rVV10_at_250_C": {"equation": "BuSH → SBu* + H*, by S–H scission", "doubts": ["Some of these results are doubtful; see the notes after them."], "sort": "scission of its S–H bond", "lengths_at_its_top_Å": {"S–H, parting": 1.67}, "bader_charge_of_the_gas's_atoms_at_its_end_e": -0.68, "reaction_energy_eV": {"r²SCAN+rVV10": -1.89, "rev-vdW-DF2": -1.42, "optB88-vdW": -1.44, "spread": "0.47 eV (25%)"}, "vibrations": "calculated", "log10_prefactor_per_second_at_250_C": 13.1, "notes_on_the_results": {"doubts": ["Its reaction energy is that of a lower form of the product, to which no way was calculated."]}}, "other_reactions": [{"equation": "BuSH → SH* + C₄H₉*", "doubts": ["Some of these results are doubtful; see the notes after them."], "r²SCAN+rVV10": {"reaction_energy_eV": -1.34}, "notes_on_the_results": {"doubts": ["At 250 °C its product mostly falls back.", "Its reaction energy is that of a lower form of the product, to which no way was calculated."]}}]}, "SiOCH": {"cell": "1.45 nm², 109 atoms before the gas, 1×1 k-points and 540 eV", "whole_molecule": {"held_by": "1 hydrogen bond between its S and the face's H and 1 hydrogen bond between its H and the face's O", "shortest_distances_Å": {"its S to the face's H": 2.22, "its H to the face's O": 2.27}, "bader_charge_of_the_bound_molecule_e": 0.06, "binding_energy_eV": {"r²SCAN+rVV10": -0.76, "rev-vdW-DF2": -0.75, "optB88-vdW": -0.96, "HSE06-D3(BJ)": -0.87, "ωB97M-V": -0.77, "spread": "0.21 eV (28%)"}, "vibrations": "calculated", "desorption": {"log10_prefactor_per_second_at_250_C": 16.9, "log10_rate_constant_per_second": {"r²SCAN+rVV10": [9.3, 10.8, 11.7], "rev-vdW-DF2": [9.4, 10.8, 11.8], "optB88-vdW": [6.8, 8.8, 10.1], "HSE06-D3(BJ)": [7.9, 9.6, 10.8], "ωB97M-V": [9.1, 10.6, 11.6], "spread": [2.6, 2.0, 1.7]}}}, "fastest_reaction_by_r²SCAN+rVV10_at_250_C": {"equation": "OH* + BuSH → SBu* + H₂O", "sort": "condensation of its S–H with the face's O–H group", "lengths_at_its_top_Å": {"S–H, parting": 1.76, "Si–O, parting": 1.8, "H–O, forming": 1.11, "Si–S, forming": 2.4}, "reaction_energy_with_the_by_product_in_the_gas_eV": {"r²SCAN+rVV10": 0.29, "rev-vdW-DF2": 0.25, "optB88-vdW": 0.14, "HSE06-D3(BJ)": 0.13, "ωB97M-V": 0.24, "spread": "0.16 eV (55%)"}, "desorption_barrier_of_the_by_product_eV": {"r²SCAN+rVV10": 0.32, "rev-vdW-DF2": 0.26, "optB88-vdW": 0.31, "HSE06-D3(BJ)": 0.26, "ωB97M-V": 0.28, "spread": "0.06 eV (19%)"}, "vibrations": "calculated and estimated", "log10_prefactor_per_second_at_250_C": 11.5}, "other_reactions": [{"equation": "BuSH → SBu* + H*, by S–H scission, opening one of the face's Si–O bonds", "r²SCAN+rVV10": {"reaction_energy_eV": -0.4}, "notes_on_the_results": {"doubts": ["At 250 °C its product mostly falls back."]}}]}}, "inhibitor_layers": {"Cu(111)": {"form": "a layer of C₄H₉S from BuSH, held by S–Cu bonds (BuSH → C₄H₉S* + ½ H₂)", "molecules_in_the_cell": 9, "molecules_per_nm2": 6.1, "height_Å": 7.9, "bonds_to_the_face": {"S–Cu": {"for_each_molecule": 3.0, "mean_Å": 2.31}}, "share_of_the_face_hidden_from_above": 0.97, "widest_opening_from_above_Å": 0.4, "widest_opening_with_one_missing_Å": 2.2, "energy_of_adding_the_first_eV": {"r²SCAN+rVV10": -1.59, "rev-vdW-DF2": -1.2, "optB88-vdW": -1.23, "spread": "0.39 eV (25%)"}, "loss_by_heat": {"equation": "C₄H₉S* → C₄H₉* + S*", "doubts": ["Some of these results are doubtful; see the notes after them."], "reaction_energy_eV": {"r²SCAN+rVV10": 1.39, "rev-vdW-DF2": 1.29, "optB88-vdW": 1.25, "spread": "0.14 eV (10%)"}, "vibrations": "calculated and estimated", "log10_rate_of_crossing_its_top_per_molecule_per_second": {"r²SCAN+rVV10": [-5.1, -1.6, 0.7], "rev-vdW-DF2": [-3.7, -0.5, 1.7], "optB88-vdW": [-3.4, -0.3, 1.9], "spread": [1.7, 1.3, 1.2]}, "notes_on_the_results": {"doubts": ["By r²SCAN+rVV10 at 250 °C its product mostly falls back, so its rate of crossing is an upper limit on its decomposing by this path.", "In C₄H₉S* → C₄H₉* + S* nothing was followed to the gas. Its products lie where the path ended, which may be far above their lowest places. So the molecule may decompose nearly as fast as it crosses that top."]}}, "loss_by_H₂": {"equation": "C₄H₉S* + H₂ → BuSH + H*", "reaction_energy_with_the_by_product_in_the_gas_eV": {"r²SCAN+rVV10": 1.69, "rev-vdW-DF2": 1.47, "optB88-vdW": 1.7, "spread": "0.23 eV (14%)"}, "the_same_with_the_product_settled_to_a_lower_form_which_the_rates_do_not_use_eV": {"r²SCAN+rVV10": 1.4, "rev-vdW-DF2": 1.22, "optB88-vdW": 1.45, "spread": "0.23 eV (16%)"}, "vibrations": "calculated", "notes_on_the_results": {"doubts": ["This is of H₂'s binding. No bound state of the whole molecule was found."]}}}, "SiOCH": {"no_layer": "No layer was built, since by r²SCAN+rVV10 the whole molecule leaves within a second even at 100 °C, and no reaction that was found would leave a lasting product within an hour at 1 kPa and up to 400 °C."}}, "precursor_on_a_full_layer": {"Cu(111)": {"note": "These take the layer as given, though r²SCAN+rVV10 doesn't show it to stay at 350 °C.", "cell": "1.48 nm², with 234 atoms in the slab and its layer, 2×2 k-points and a cutoff of 540 eV", "not_searched": ["The products of scission of its Ru–dmbd bond didn't keep their bonds as DFT relaxed them."], "whole_molecule": {"held_by": "no bond or hydrogen bond, going by distances", "shortest_distances_Å": {"its O to an inhibitor's H": 2.55}, "height_of_its_Ru_above_the_undisturbed_layer's_highest_heavy_atom_Å": 4.3, "bader_charge_of_the_bound_molecule_e": -0.01, "binding_energy_eV": {"r²SCAN+rVV10": -0.4, "rev-vdW-DF2": -0.38, "optB88-vdW": -0.58, "spread": "0.20 eV (50%)"}, "vibrations": "estimated", "desorption": {"log10_rate_constant_per_second": {"r²SCAN+rVV10": ["at once", "at once", "at once"], "rev-vdW-DF2": ["at once", "at once", "at once"], "optB88-vdW": [12.8, "at once", "at once"]}}}}}, "precursor_on_a_layer_with_one_molecule_missing": {"Cu(111)": {"note": "These take the layer as given, though r²SCAN+rVV10 doesn't show it to stay at 350 °C.", "cell": "1.48 nm², with 220 atoms in the slab and its layer, 2×2 k-points and a cutoff of 540 eV", "not_searched": ["The products of scission of its Ru–dmbd bond didn't keep their bonds as DFT relaxed them."], "whole_molecule": {"held_by": "no bond or hydrogen bond, going by distances", "shortest_distances_Å": {"its H to an inhibitor's H": 2.22}, "height_of_its_Ru_above_the_undisturbed_layer's_highest_heavy_atom_Å": 1.8, "bader_charge_of_the_bound_molecule_e": -0.01, "binding_energy_eV": {"r²SCAN+rVV10": -0.61, "rev-vdW-DF2": -0.52, "optB88-vdW": -0.81, "spread": "0.29 eV (48%)"}, "vibrations": "estimated", "desorption": {"log10_rate_constant_per_second": {"r²SCAN+rVV10": [12.5, "at once", "at once"], "rev-vdW-DF2": ["at once", "at once", "at once"], "optB88-vdW": [10.2, 11.8, 12.8]}}}, "other_reactions": [{"equation": "[C₄H₉S]* + Ru(dmbd)(CO)₃ → [C₄H₉S]Ru(dmbd)(CO)₂* + CO, where the inhibitor's group is in square brackets", "doubts": ["Its way in between the inhibitors wasn't followed all the way from the gas, and may have a higher point."]}]}}, "comparison": {"about": "These are calculated steps on ideal slabs, and no forecast of whether or where a film grows, even where the methods agree. A rule that we built on such steps called 22 of 50 published cases of selective deposition rightly (44%), where always saying “no selectivity” gets 25. What follows comes from the same states as the rates above. The precursor's uptake is how often an empty site gains it for at least a second. Where the bound molecule stays that long, every collision is assumed to count, less any that a calculated saddle before that state turns back. Otherwise it's the collisions times the chance of its likeliest reaction that leaves its central atom there. It has a range where a product can fall back or carry that atom off, or where the whole molecule, if it ignored its neighbours, would fill most sites but leaves within a second, as the further step that uses that state up takes a second or no time. Where r²SCAN+rVV10 has a by-product leave within that second, its calculated exit is the further step, and gives no range. By our own criterion the inhibitor stays where a lone molecule takes the layer's form within 100 s at 100 Pa, and then can't return to the gas within a second. A form that loses an H to a metal, or an acidic one to a bare metallic nitride's N or a metal's adsorbed O (whose hop to the metal is assumed), stays instead unless it's over 0.2 eV uphill in free energy, with that H adsorbed or gone as H₂ at 0.1 Pa, and always where we lack the H's energy. The layer is then taken to be complete, unless heat removes one of its molecules, or takes one over the top of a scission on a metal (other than a β hydrogen's), within a second, which may only thin it, and the precursor then has no rate. Nor has it where a form that wouldn't last crosses such a top, or loses one of two fragments other than H, sooner than it returns to the gas. Otherwise, where no form stays the surface is taken to be clean, though a few molecules may still break there, and where only another form does, whose layer wasn't calculated, the precursor has no rate. A layer is full by our own cut-off on what a further molecule gains, and a missing molecule's site is as it was before the inhibitor came. Further bonds, cross-links and reactions of a molecule's leftover ligands are left out, and only a few sorts of loss were searched. A form that has given off a by-product is assumed not to return, though on a hydroxylated oxide it might, by taking a neighbouring OH's proton.", "the_inhibitor's_fate": {"Cu(111)": {"r²SCAN+rVV10": ["stays", "stays", "may decompose"], "rev-vdW-DF2": ["stays", "stays", "may decompose"], "optB88-vdW": ["stays", "stays", "thins or decomposes"]}, "SiOCH": {"r²SCAN+rVV10": ["reacts too slowly to stay", "reacts too slowly to stay", "reacts too slowly to stay"], "rev-vdW-DF2": ["reacts too slowly to stay", "reacts too slowly to stay", "reacts too slowly to stay"], "optB88-vdW": ["reacts too slowly to stay", "reacts too slowly to stay", "reacts too slowly to stay"], "HSE06-D3(BJ)": ["reacts too slowly to stay", "reacts too slowly to stay", "reacts too slowly to stay"], "ωB97M-V": ["reacts too slowly to stay", "reacts too slowly to stay", "reacts too slowly to stay"]}}, "at_250_C": {"the inhibitor": "By r²SCAN+rVV10, on Cu(111) the inhibitor stays, and on SiOCH it reacts too slowly to stay. On Cu(111) heat breaks up a better-held molecule of the layer in very roughly 10^2 s (C₄H₉S* → C₄H₉* + S*, +1.4 eV), though its fragments lie so high, where its path ended, that they would nearly always rejoin. What that leaves can differ from the calculated gap."}}}